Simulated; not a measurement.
{"formula": "Ba4Cu3Ge20", "space_group": "Pm-3n", "property": "relaxed structure and formation energy", "method": {"name": "r²SCAN", "program": "dft", "known_error": "On alloys and other crystals with few anions or none in our tests, it missed measured formation enthalpies by 0.05 eV per atom and volumes by 1.5% on average. Its competing phases and elements may have used any of our builds. Put on one zero, their energies agreed within 0.13 meV per atom in nine of ten, but about one magnetic run in fifty ended in another state."}, "notes": ["A learned potential took the relaxation's first steps, and DFT finished it. No distortion of lower symmetry was looked for, except any that an order of spins or orbitals brings, so the crystal may be unstable against one.", "The hull is built from a list of measured and predicted phases of these elements, in the same method. Most of those were relaxed by a learned potential and then loosely by DFT, which in a few left the potential's cell as it was.", "In our tests the cohesive energies of 22 transition metals missed by 0.4 eV per atom on average, and a compound carries its elements' errors in proportion.", "The states at the Fermi level are averaged over about 0.1 eV.", "A label such as Ba1 counts that element's sites, in the structure's order.", "The formation energy is relative to bcc Ba, fcc Cu and diamond Ge.", "Our list of phases has no other structure of this formula, so none was compared."], "values": {"formation_energy_eV_per_atom": -0.321, "energy_above_hull_meV_per_atom": 0, "cohesive_energy_eV_per_atom": 3.93, "band_gap_eV": 0.0, "states_at_fermi_level_per_eV_per_atom": 0.31, "unenhanced_sommerfeld_coefficient_mJ_per_K2_per_mol_of_atoms": 0.73, "density_g_per_cm3": 5.97, "volume_Å3_per_atom": 22.6, "magnetic_order": "none", "dimensions_of_bonding": 3, "is_polar": false, "nearest_neighbours_Å": {"Cu–Ge": 2.41, "Ge–Ge": 2.47, "Ba–Ge": 3.39}, "neighbours": {"Ba1": "20 Ge (8 at 3.39 and 12 at 3.61 Å)", "Ba2": "20 Ge (8 at 3.55, 8 at 3.98 and 4 at 4.13 Å) and 4 Cu at 3.78 Å", "Cu": "4 Ge at 2.41 Å and 4 Ba at 3.78 Å", "Ge1": "4 Ge (1 at 2.47 and 3 at 2.51 Å), 4 Ba (1 at 3.39 and 3 at 3.98 Å) and 3 Cu at 3.98 Å [6 more Ge at 3.92 to 3.99 Å]", "Ge2": "1 Cu at 2.41 Å, 3 Ge (2 at 2.51 and 1 at 2.56 Å) and 4 Ba (2 at 3.55, 1 at 3.61 and 1 at 4.13 Å) [7 more Ge at 3.93 to 4.04 Å]"}, "lowest_mixture_of_other_formulas": [{"formula": "Ge", "share_of_atoms": 0.42}, {"formula": "BaGe2", "space_group": "Pnma", "share_of_atoms": 0.407, "formation_energy_eV_per_atom": -0.631, "structure_is_from": "the Materials Project"}, {"formula": "BaCu9Ge4", "space_group": "I4/mcm", "share_of_atoms": 0.173, "formation_energy_eV_per_atom": -0.159, "structure_is_from": "the Materials Project"}], "energy_above_that_mixture_meV_per_atom": -36}, "measured": ["Measured at an unlisted temperature: a = 10.676 Å (Johnsen et al., Chemistry of Materials 18, 4633, 2006; COD 4002394). The relaxed volume is 0.3% larger. In the measured cell, the relaxed fractional coordinates put every atom within 0.02 Å of its measured place.", "Measured: volume 22.53 Å³/atom (diffraction)."], "structure": {"cell": {"a": 10.687}, "sites": [["Ba", "2a", 0, 0, 0], ["Ba", "6c", 0.25, 0, 0.5], ["Cu", "6d", 0.25, 0.5, 0], ["Ge", "16i", 0.1832, 0.1832, 0.1832], ["Ge", "24k", 0, 0.1197, 0.3163]], "relaxed_in": "r²SCAN", "before_relaxation": {"source": "a measured one from the Crystallography Open Database", "space_group": "Pm-3n", "cell": {"a": 10.676}, "sites": [["Ba", "2a", 0, 0, 0], ["Ba", "6c", 0.25, 0, 0.5], ["Cu", "6d", 0.25, 0.5, 0], ["Ge", "16i", 0.1832, 0.1832, 0.1832], ["Ge", "24k", 0, 0.1194, 0.3148]]}}, "notes_on_the_results": {"notes": ["The relaxed crystal is itself among the listed phases, one from the Materials Project, and the Materials Project or the COD lists a sample in its space group.", "No moments survive from a start with parallel spins.", "Its Fermi level lies about 0.1 eV below a gap of about 0.4 eV, with 2 holes between them for every 54 atoms."]}, "run_times": {"relaxation_and_ground_state": ["The learned potential PET-MAD, first guess at the structure, which DFT may not use (54 atoms): 14 s on 4 vCPUs (AMD EPYC).", "r²SCAN single point, 4 runs (54 atoms): from 22 s (5×5×5 k-mesh) to 50 s (32 k-points, light settings) on 16 vCPUs, summing to 2.1 min.", "r²SCAN relaxation (54 atoms, 32 k-points, 4 steps): 24 s on 16 vCPUs (AMD EPYC).", "r²SCAN single point with band energies (54 atoms, 54 k-points, bands at 19 k-points): 3.9 min on 16 vCPUs (Intel Xeon).", "Together these used 1.7 vCPU-hours."]}}